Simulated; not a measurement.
{"material": "amorphous Ta₀.₆Mg₀.₄O₁.₉ on 4H-SiC", "family": "amorphous insulators on GaN and silicon carbide", "design": {"channel": "4H-SiC", "host": "Ta", "guest": "Mg", "share": 0.4, "nitrogen": 0}, "what": "one cell of amorphous Ta₀.₆Mg₀.₄O₁.₉", "formula": "Mg15Ta22O70", "method": "Quenched from the melt with the learned potential PET-MAD, which also gave the vibrations, and relaxed with its cell in r²SCAN (our DFT code). The gap with vibrations is from one snapshot, so its difference from the gap at rest is noisy. A gap is at Γ. It passes over one filled level for every 20 anions, and up to as many empty ones that are spread over fewer than ten atoms. The optical permittivity is from r²SCAN in VASP.", "check_against_measurements": {"summary": "Barriers for holes were compared with 18 photoemission values from three groups, mostly of simple oxides on GaN. A change of insulator within one group's values was 0.63 eV off, against 1.03 eV for predicting no change, but among the metal oxides alone it was hardly better than predicting no change. Barriers for electrons failed the same check (1.6 eV off, no better than no change), and oxynitrides, the interface's own dipole and the other properties are unchecked.", "properties": {"barrier for holes": {"bar": "missed, with an error in a change of 0.63 eV, where 0.5 was allowed and predicting no change gives 1.03", "least_change_taken_as_resolved": "0.65 eV"}}, "failed": {"barrier for electrons": "an error in a change of 1.63 eV, against a bar of 0.50 and 1.60 for predicting no change"}}, "known_limit": "Against 12 measured cases on GaN and SiC, ten of this method's conduction edges were within about 0.8 eV, as often high as low. MgO's was about 3 eV too low, and that of an oxide of Al and Ti 1.5 eV too high. So a change in the barrier for electrons between insulators was no better than predicting none.", "caveats": ["By our own rule, a cell is partly crystallised if its cations' strongest Bragg peak is over half a perfect crystal's. Glassy ones have 0.15 to 0.4 of it, and some lie between.", "The hybrid's gaps of these glasses can miss those of real films by about 2 eV either way. Silica's is 9.9 eV against a measured 8.9 (Afanas'ev and Stesmans, 2000), and MgO's barriers on GaN are 2.3 eV for holes and 0.1 for electrons, against a measured 1.2 and 2.8 (Supardan and colleagues, 2019)."], "quench_ps": 14.4, "partly_crystallised": false, "density_g_cm3": 5.985, "optical_permittivity_zz": 3.511, "gap_ev": {"r2scan": 4.182, "hse06": 5.275, "dielectric_dependent_pbe0": 6.375, "dielectric_dependent_pbe0_with_vibrations": 6.192}, "cations": {"Mg": {"anions_around": 4.933, "median_bond_angstrom": 2.034}, "Ta": {"anions_around": 5.455, "median_bond_angstrom": 1.953}}, "largest_force_left_ev_angstrom": 0.014, "structure_from_learned_potential": {"lattice_angstrom": [[11.473, 0.0, 0.0], [0.0, 11.473, 0.0], [0.0, 0.0, 11.473]], "sites_fractional": [["O", 0.2435, 0.4826, 0.4207], ["O", 0.5898, 0.3471, 0.2605], ["O", 0.4133, 0.5737, 0.3014], ["O", 0.2597, 0.9134, 0.6503], ["O", 0.589, 0.0845, 0.6785], ["O", 0.8742, 0.2088, 0.5763], ["Mg", 0.817, 0.1853, 0.062], ["Mg", 0.9655, 0.9616, 0.2339], ["Ta", 0.2137, 0.8155, 0.3074], ["Mg", 0.2169, 0.9089, 0.0493], ["Mg", 0.8867, 0.8729, 0.7688], ["Mg", 0.3564, 0.6043, 0.4606], ["Ta", 0.2396, 0.6326, 0.9174], ["O", 0.0392, 0.4374, 0.5212], ["O", 0.1244, 0.2383, 0.0865], ["O", 0.016, 0.8724, 0.6429], ["Ta", 0.0665, 0.2811, 0.2382], ["O", 0.2504, 0.3765, 0.6561], ["O", 0.8357, 0.0369, 0.7466], ["Ta", 0.1549, 0.7892, 0.6156], ["O", 0.8803, 0.0307, 0.3839], ["O", 0.6231, 0.6062, 0.8195], ["Ta", 0.289, 0.5118, 0.2249], ["Mg", 0.1162, 0.4162, 0.7568], ["O", 0.5118, 0.0269, 0.8795], ["O", 0.6187, 0.9296, 0.0914], ["O", 0.1117, 0.5379, 0.8826], ["O", 0.6591, 0.1512, 0.4501], ["O", 0.164, 0.7606, 0.9718], ["Ta", 0.844, 0.4598, 0.0609], ["Ta", 0.7774, 0.8852, 0.026], ["Ta", 0.5182, 0.1635, 0.5323], ["O", 0.9613, 0.3515, 0.7196], ["Ta", 0.3516, 0.2892, 0.757], ["O", 0.5099, 0.084, 0.2343], ["O", 0.7633, 0.755, 0.1254], ["O", 0.1028, 0.9252, 0.4227], ["O", 0.4192, 0.5895, 0.6132], ["Mg", 0.6887, 0.4663, 0.3261], ["O", 0.3265, 0.1282, 0.7543], ["O", 0.2025, 0.2972, 0.8619], ["O", 0.0584, 0.1318, 0.7622], ["Ta", 0.4703, 0.2505, 0.2399], ["Ta", 0.8905, 0.3717, 0.549], ["O", 0.12, 0.4399, 0.2482], ["O", 0.9316, 0.5551, 0.3415], ["O", 0.7684, 0.3673, 0.4392], ["O", 0.937, 0.2016, 0.9285], ["Mg", 0.4598, 0.9226, 0.2701], ["O", 0.3042, 0.9813, 0.346], ["O", 0.7989, 0.4799, 0.6387], ["Mg", 0.9907, 0.6731, 0.954], ["O", 0.8495, 0.7125, 0.7275], ["O", 0.861, 0.5419, 0.9026], ["Ta", 0.6757, 0.0704, 0.8164], ["O", 0.4799, 0.2189, 0.0686], ["O", 0.4653, 0.2851, 0.6286], ["O", 0.7137, 0.9128, 0.8706], ["O", 0.7169, 0.6469, 0.3585], ["O", 0.6379, 0.6641, 0.6067], ["O", 0.776, 0.8498, 0.5163], ["Mg", 0.1856, 0.0637, 0.6771], ["O", 0.1864, 0.6935, 0.7372], ["O", 0.0713, 0.6785, 0.504], ["O", 0.4773, 0.8281, 0.682], ["O", 0.5295, 0.8335, 0.4168], ["O", 0.3476, 0.7987, 0.2285], ["Ta", 0.5118, 0.048, 0.0491], ["Ta", 0.4957, 0.6722, 0.7224], ["Ta", 0.7751, 0.5826, 0.7645], ["Ta", 0.9016, 0.195, 0.7529], ["O", 0.2765, 0.7616, 0.4759], ["O", 0.0636, 0.1021, 0.2598], ["Mg", 0.4302, 0.9926, 0.7303], ["Ta", 0.8109, 0.1758, 0.3791], ["O", 0.7412, 0.2295, 0.7911], ["Mg", 0.396, 0.8732, 0.5271], ["O", 0.9191, 0.8017, 0.3053], ["Mg", 0.5849, 0.2972, 0.9548], ["O", 0.9319, 0.343, 0.1292], ["O", 0.1842, 0.1462, 0.5296], ["O", 0.7771, 0.1874, 0.2279], ["Mg", 0.2598, 0.317, 0.4871], ["O", 0.1718, 0.6509, 0.2865], ["O", 0.3742, 0.9725, 0.0718], ["Ta", 0.0827, 0.5515, 0.4041], ["O", 0.201, 0.2442, 0.3352], ["O", 0.7309, 0.3631, 0.0043], ["O", 0.2844, 0.567, 0.0659], ["O", 0.672, 0.1336, 0.9764], ["O", 0.905, 0.8179, 0.9378], ["O", 0.1609, 0.0339, 0.9525], ["O", 0.4268, 0.0352, 0.5426], ["Ta", 0.1077, 0.1796, 0.9331], ["O", 0.8643, 0.0024, 0.0954], ["O", 0.3484, 0.3623, 0.2019], ["O", 0.9559, 0.2776, 0.3685], ["Ta", 0.1756, 0.0757, 0.3839], ["Ta", 0.8543, 0.6703, 0.2376], ["Mg", 0.9352, 0.8895, 0.4734], ["O", 0.9457, 0.6086, 0.108], ["O", 0.1216, 0.8819, 0.19], ["O", 0.7543, 0.5214, 0.1804], ["O", 0.3908, 0.6555, 0.8516], ["O", 0.4581, 0.3498, 0.8585], ["O", 0.4237, 0.2373, 0.407], ["Ta", 0.6619, 0.7529, 0.4734]]}, "structure_after_r2scan": {"lattice_angstrom": [[11.804, 0.43, -0.065], [0.43, 11.515, 0.024], [-0.065, 0.024, 11.172]], "sites_fractional": [["O", 0.2442, 0.4831, 0.4196], ["O", 0.574, 0.3585, 0.2784], ["O", 0.3948, 0.5718, 0.2818], ["O", 0.2456, 0.9152, 0.6341], ["O", 0.6032, 0.0672, 0.6752], ["O", 0.8769, 0.2084, 0.5764], ["Mg", 0.8165, 0.1868, 0.0651], ["Mg", 0.9688, 0.966, 0.2377], ["Ta", 0.2046, 0.8092, 0.3003], ["Mg", 0.2445, 0.9083, 0.0577], ["Mg", 0.8977, 0.8702, 0.7773], ["Mg", 0.3573, 0.5973, 0.4511], ["Ta", 0.2356, 0.6361, 0.8959], ["O", 0.0527, 0.439, 0.5301], ["O", 0.1254, 0.2467, 0.0879], ["O", 0.0056, 0.8664, 0.6382], ["Ta", 0.0629, 0.2836, 0.239], ["O", 0.2574, 0.3753, 0.6555], ["O", 0.8463, 0.0365, 0.7557], ["Ta", 0.1496, 0.7955, 0.6009], ["O", 0.8821, 0.0366, 0.3885], ["O", 0.6222, 0.5932, 0.818], ["Ta", 0.2751, 0.509, 0.212], ["Mg", 0.1099, 0.4205, 0.7411], ["O", 0.5273, 0.0334, 0.8851], ["O", 0.64, 0.9443, 0.1034], ["O", 0.101, 0.5553, 0.8646], ["O", 0.6586, 0.1557, 0.4525], ["O", 0.2034, 0.7768, 0.9566], ["Ta", 0.833, 0.4556, 0.0603], ["Ta", 0.792, 0.8872, 0.0324], ["Ta", 0.5187, 0.1563, 0.5349], ["O", 0.964, 0.3436, 0.7135], ["Ta", 0.3485, 0.2826, 0.7662], ["O", 0.5026, 0.0875, 0.2508], ["O", 0.7616, 0.7527, 0.1202], ["O", 0.0964, 0.919, 0.4194], ["O", 0.4548, 0.5866, 0.5877], ["Mg", 0.6827, 0.4661, 0.3286], ["O", 0.3323, 0.1207, 0.7624], ["O", 0.1925, 0.2931, 0.8559], ["O", 0.0573, 0.1218, 0.7676], ["Ta", 0.4686, 0.2572, 0.2503], ["Ta", 0.9059, 0.369, 0.5386], ["O", 0.1144, 0.4397, 0.2498], ["O", 0.9306, 0.5508, 0.3508], ["O", 0.7683, 0.3652, 0.4433], ["O", 0.938, 0.2072, 0.9327], ["Mg", 0.4396, 0.9286, 0.2648], ["O", 0.2952, 0.9762, 0.3581], ["O", 0.8208, 0.4965, 0.6207], ["Mg", 0.9643, 0.6465, 0.9345], ["O", 0.8579, 0.711, 0.7494], ["O", 0.8458, 0.5275, 0.8957], ["Ta", 0.6865, 0.0734, 0.8179], ["O", 0.4944, 0.2252, 0.0785], ["O", 0.4727, 0.2661, 0.6493], ["O", 0.7285, 0.9137, 0.8746], ["O", 0.7166, 0.6539, 0.3616], ["O", 0.6554, 0.6815, 0.6221], ["O", 0.7643, 0.8599, 0.5009], ["Mg", 0.1948, 0.0662, 0.6891], ["O", 0.1945, 0.6937, 0.72], ["O", 0.0707, 0.6853, 0.492], ["O", 0.4659, 0.8218, 0.6889], ["O", 0.5189, 0.8342, 0.4138], ["O", 0.3329, 0.8052, 0.2139], ["Ta", 0.5254, 0.0549, 0.0581], ["Ta", 0.4969, 0.663, 0.7204], ["Ta", 0.7706, 0.5902, 0.7479], ["Ta", 0.9019, 0.1934, 0.7547], ["O", 0.2753, 0.7566, 0.4674], ["O", 0.0552, 0.109, 0.262], ["Mg", 0.4531, 0.9921, 0.7344], ["Ta", 0.8052, 0.1833, 0.3887], ["O", 0.7419, 0.2294, 0.7855], ["Mg", 0.3818, 0.8777, 0.5224], ["O", 0.9156, 0.7977, 0.2971], ["Mg", 0.5832, 0.3051, 0.9593], ["O", 0.9263, 0.3397, 0.1365], ["O", 0.1718, 0.1459, 0.538], ["O", 0.7738, 0.2015, 0.2331], ["Mg", 0.2584, 0.3174, 0.4833], ["O", 0.1625, 0.6498, 0.2749], ["O", 0.3967, 0.9757, 0.081], ["Ta", 0.0836, 0.5491, 0.404], ["O", 0.1971, 0.2351, 0.338], ["O", 0.7249, 0.3602, 0.0113], ["O", 0.2694, 0.5556, 0.0498], ["O", 0.6766, 0.1394, 0.9783], ["O", 0.9205, 0.8129, 0.9513], ["O", 0.1786, 0.0406, 0.9632], ["O", 0.4322, 0.0321, 0.5499], ["Ta", 0.1077, 0.1802, 0.9337], ["O", 0.8683, 0.0075, 0.0987], ["O", 0.3374, 0.3537, 0.2028], ["O", 0.9575, 0.2841, 0.3814], ["Ta", 0.1654, 0.0737, 0.3919], ["Ta", 0.8506, 0.6658, 0.2389], ["Mg", 0.9249, 0.8856, 0.4704], ["O", 0.9345, 0.5944, 0.1049], ["O", 0.119, 0.8904, 0.1825], ["O", 0.7493, 0.5242, 0.1843], ["O", 0.3873, 0.6262, 0.8348], ["O", 0.4426, 0.3474, 0.8725], ["O", 0.417, 0.2447, 0.4209], ["Ta", 0.6568, 0.7625, 0.4741]]}, "run_times": ["r²SCAN and HSE06 on the channel's crystal in our DFT code (8 atoms): 8 s on 16 vCPUs (Intel Xeon).", "melt, quench and vibrations of the glass with PET-MAD, 6 runs (107 atoms): 2,184 to 2,443 s each on 4 vCPUs (AMD EPYC).", "r²SCAN relaxation of the glass in our DFT code, 6 runs (107 atoms): 145 to 549 s each on 16 vCPUs (AMD EPYC, Intel Xeon).", "levels of the glass in our DFT code, once with HSE06 and twice with dielectric-dependent PBE0, 6 runs (107 atoms): 219 to 254 s each on 16 vCPUs (AMD EPYC).", "melt and quench of the insulator on the channel with PET-MAD, 10 runs (276 atoms): 1,076 to 2,020 s each on 16 vCPUs (AMD EPYC).", "r²SCAN relaxation of the stack in our DFT code, 10 runs (372 atoms): 236 to 366 s each on 16 vCPUs (AMD EPYC, Intel Xeon)."]}